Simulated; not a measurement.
{"formula": "Na2HgPdF6", "space_group": "P1", "property": "effective masses", "method": {"name": "r²SCAN without spin–orbit coupling or phonons, as the bare bands' conductivity masses, averaged over each edge's carriers at 300 K", "program": "The DFT code and BoltzTraP2 26.3.1"}, "notes": ["A carrier's mass is the harmonic mean over directions.", "The distance to the next band is the least at one k-point, among the states within 0.1 eV of the edge.", "Spin–orbit coupling on its heavy atoms can change the masses markedly.", "Values are capped at 50 mₑ. A heavier mass is only rough, and the interpolation's noise can make it far too light.", "Coordinates of k are in the reciprocal axes of the conventional cell.", "The remaining notes are on the crystal's structure and ground state.", "In our tests on compounds of Rh, Ir, Pd, Pt or Au with oxygen or a halogen, the gap in r²SCAN was typically 30 to 50% narrower than HSE06's, which may itself be too wide."], "caution": "Some of these results are doubtful; see the notes after them.", "values": {"electron_mass_mₑ": 1.5, "electron_masses_by_direction_mₑ": {"at 15° from b": 0.88, "at 28° from [10−1]": 1.8, "at 11° from [1−11]": 3.2}, "electron_density_of_states_mass_mₑ": 1.5, "effective_density_of_conduction_states_at_300_K_per_cm3": 4.7e+19, "conduction_bottom_at": "Γ", "distance_to_the_next_conduction_band_eV": 0.53, "hole_mass_mₑ": 13, "hole_masses_by_direction_mₑ": {"at 2° from a": 5.0, "at 18° from b": 45, "at 14° from the normal to the ab plane": "over 50"}, "hole_density_of_states_mass_mₑ": 15, "effective_density_of_valence_states_at_300_K_per_cm3": 1.5e+21, "valence_top_at": "zone-boundary point k = (0.5, 0.5, 0)", "distance_to_the_next_valence_band_eV": 0.18}, "structure": {"cell": {"a": 3.889, "b": 6.712, "c": 6.786, "alpha": 58.03, "beta": 74.56, "gamma": 81.89}, "sites": [["Na", "1a", 0, 0, 0], ["Na", "1a", 0.3791, 0.4335, 0.0823], ["Hg", "1a", 0.7613, -0.0234, 0.5673], ["Pd", "1a", 0.2555, 0.4845, 0.5981], ["F", "1a", 0.2235, 0.2506, 0.5075], ["F", "1a", 0.2711, 0.7047, 0.7047], ["F", "1a", 0.5076, 0.2492, 0.8442], ["F", "1a", 0.6199, 0.7973, 0.9426], ["F", "1a", 0.8719, 0.2134, 0.1977], ["F", "1a", 0.9803, 0.7219, 0.3719]], "relaxed_in": "r²SCAN", "starting_structure": "a calculated one from the Alexandria database"}, "ground_state": {"method": "r²SCAN", "program": "dft", "energy_above_hull_meV_per_atom": 47, "magnetic_order": "none"}, "notes_on_the_results": {"notes": ["Holes, whose edge lies at the zone-boundary point k = (0.5, 0.5, 0): 5.00 mₑ at 2° from a, 45.0 at 18° from b and 110 at 14° from the normal to the ab plane, with a harmonic mean of 13.0. Their density-of-states mass, with all bands and valleys, is 15.2 mₑ. At the edge's own wavevector, the next band lies 0.31 eV lower. Among the states within 0.1 eV of the edge, that vertical distance falls to about 0.18 eV.", "The gap of these bands, 1.80 eV, is well under HSE06's with spin–orbit coupling, 3.32, so their edges may be other states than the real ones, or have other shapes.", "The remaining notes are on the crystal's structure and ground state.", "The crystal's relaxation moved far from the starting structure."], "on_the_method": {"known_error": "We have no test on bands as narrow as its holes', whose masses depend strongly on the functional, and whose real carriers often hop as small polarons."}}, "run_times": {"this_property": ["r²SCAN single point with band energies, 5 runs (10 atoms, 80 k-points): from 10 s (bands at 320 k-points) to 25 s (bands at 200 k-points) on 16 vCPUs (Intel Xeon), summing to 91 s.", "BoltzTraP2, band interpolation and Boltzmann transport (10 atoms, 5 bands, 693 irreducible k-points): 15 s on 4 vCPUs (AMD EPYC).", "Together these used 25 vCPU-minutes."]}}